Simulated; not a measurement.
{"series": "IrO3* → IrO2* + O*, on the clean faces of conductors", "what_changes": "the face", "about": "These values are gathered from the members' own records, and the series may have further members that aren't given here. A pair of members is compared in the methods that have both. The methods disagree on it if two put it in opposite orders, each by more than any stated margin, and it's otherwise too close to tell if one is within that margin. Signs are counted likewise. A percentage is null where the mean size is within the margin. Agreement between methods doesn't show that they're right.", "quantities": [{"quantity": "the reaction's energy, in eV", "methods_and_checks": ["Plane-wave PAW DFT. rev-vdW-DF2 made the structures and vibrations, from starts that learned potentials proposed, and r²SCAN+rVV10, optB88-vdW and RPBE are single points on those structures. optB88-vdW is close kin to rev-vdW-DF2, so their agreement shows little, and RPBE has no dispersion, so it binds large fragments too weakly. A star marks what is adsorbed. Each fragment is alone in its cell on a clean face, where a film that grows is crowded and rough. Energies are electronic, with no zero-point energy unless they say so. Against 9 binding energies of H, O and small molecules on Ru, Rh and Ir, derived from measurements, the mean absolute error was 0.33 eV (29% of the mean size) in rev-vdW-DF2, 0.49 (43%) in r²SCAN+rVV10, 0.33 (29%) in optB88-vdW and 0.29 (25%) in RPBE. In rev-vdW-DF2, all of them were too strong. RPBE's error is mostly that of NH₃ and two alkanes, which it binds too weakly or not at all. In rev-vdW-DF2, 7 differences between them of over 0.2 eV (0.61 on average) were 25% off, and 100% had the right sign. So rev-vdW-DF2 missed our pass mark (0.2 eV and 25%, with differences under 50% off and 85% right in sign). Trends between faces are barely tested. No measured case had a halogen, a precursor or a large ligand, or was on Mo or a compound. In all 26 whole reactions that were checked against tabulated enthalpies (of metal halides, carbonyls and RuO₄), all four methods put the way from the gaseous precursor to the film too far uphill, by a mean 1.6 to 1.9 eV a molecule (47% to 57% of the mean size). Their spread doesn't show this error, and how it's shared among the steps is unknown."], "members": [{"member": "Ir(100)", "rev-vdW-DF2": -1.06, "r²SCAN+rVV10": -1.13, "optB88-vdW": -1.05, "RPBE": -1.07}, {"member": "Ir(111)", "rev-vdW-DF2": -0.89, "r²SCAN+rVV10": -0.96, "optB88-vdW": -0.85, "RPBE": -0.78}, {"member": "Ir(211)", "rev-vdW-DF2": -1.4, "r²SCAN+rVV10": -1.52, "optB88-vdW": -1.39, "RPBE": -1.37}], "agreement": {"margin": 0.05, "all methods but RPBE": {"on_each_member's_sign": {"agree": 3, "disagree": 0}, "on_each_pair's_order": {"agree": 3, "disagree": 0}}, "all methods": {"on_each_member's_sign": {"agree": 3, "disagree": 0}, "on_each_pair's_order": {"agree": 3, "disagree": 0}}, "r²SCAN+rVV10 against rev-vdW-DF2": {"on_each_member's_sign": {"agree": 3, "disagree": 0}, "on_each_pair's_order": {"agree": 3, "disagree": 0}, "mean_difference": -0.0867, "mean_absolute_difference_as_percent_of_the_mean_size": 7.8, "mean_absolute_difference_in_changes_between_members_as_percent_of_their_mean_size": 9.8}, "optB88-vdW against rev-vdW-DF2": {"on_each_member's_sign": {"agree": 3, "disagree": 0}, "on_each_pair's_order": {"agree": 3, "disagree": 0}, "mean_difference": 0.02, "mean_absolute_difference_as_percent_of_the_mean_size": 1.8, "mean_absolute_difference_in_changes_between_members_as_percent_of_their_mean_size": 5.9}, "RPBE against rev-vdW-DF2": {"on_each_member's_sign": {"agree": 3, "disagree": 0}, "on_each_pair's_order": {"agree": 3, "disagree": 0}, "mean_difference": 0.0433, "mean_absolute_difference_as_percent_of_the_mean_size": 4.5, "mean_absolute_difference_in_changes_between_members_as_percent_of_their_mean_size": 23.5}}}, {"quantity": "the barrier, as the rise from the reactants to the highest of them, the top and the products, in eV", "methods_and_checks": ["Plane-wave PAW DFT. rev-vdW-DF2 made the structures and vibrations, from starts that learned potentials proposed, and r²SCAN+rVV10, optB88-vdW and RPBE are single points on those structures. optB88-vdW is close kin to rev-vdW-DF2, so their agreement shows little, and RPBE has no dispersion, so it binds large fragments too weakly. A star marks what is adsorbed. Each fragment is alone in its cell on a clean face, where a film that grows is crowded and rough. Energies are electronic, with no zero-point energy unless they say so. Against 15 barriers of small molecules on Ru, Rh, Ir and NiAl, derived from measurements (three are those of functionals that match molecular beams, one of them RPBE), the mean absolute error was 0.41 eV (46% of the mean size) in rev-vdW-DF2, 0.50 (55%) in r²SCAN+rVV10, 0.35 (39%) in optB88-vdW and 0.16 (18%) in RPBE. On average rev-vdW-DF2 put the 7 from the gas 0.56 eV (77%) too low, the 5 splittings on the surface 0.29 eV (31%) too low and the 3 recombinations 0.28 eV (22%) too high. In rev-vdW-DF2, 29 differences between them of over 0.2 eV (0.87 on average) were 58% off, and 86% had the right sign. So rev-vdW-DF2 missed our pass mark (0.2 eV and 25%, with differences under 50% off and 85% right in sign). RPBE met it. Trends between faces are barely tested. No measured case had a halogen, a precursor or a large ligand, or was on Mo or a silicide. In all 26 whole reactions that were checked against tabulated enthalpies (of metal halides, carbonyls and RuO₄), all four methods put the way from the gaseous precursor to the film too far uphill, by a mean 1.6 to 1.9 eV a molecule (47% to 57% of the mean size). Their spread doesn't show this error, and how it's shared among the steps is unknown."], "members": [{"member": "Ir(100)", "note": "On the lowest proposed path DFT found no saddle, and its start relaxed straight to the products.", "r²SCAN+rVV10": 0.03, "optB88-vdW": 0.04, "RPBE": 0.06}, {"member": "Ir(111)", "rev-vdW-DF2": 0.3, "r²SCAN+rVV10": 0.34, "optB88-vdW": 0.32, "RPBE": 0.43}, {"member": "Ir(211)", "rev-vdW-DF2": 0.36, "r²SCAN+rVV10": 0.43, "optB88-vdW": 0.35, "RPBE": 0.29}]}]}